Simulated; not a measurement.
{"material": "amorphous SiO₂/largely crystalline HfO₂ with an oxide layer of 75% Sr and 25% Te", "family": "dipole layers between amorphous silica and largely crystalline hafnia", "design": {"dopant": "Te", "codopant": "Sr", "share": 75}, "added_cations_1e14_per_cm2": {"Sr": 5.44, "Te": 1.81}, "method": "Learned potentials made this structure. NEP89 quenched the two films, and PET-MAD relaxed them, and then, with every mass set to 25 u, melted the middle of the stack at 5000 K, held it at 3200 K for 4.5 ps, cooled it to 1400 K in 9 ps and then to 100 K, and relaxed it. r²SCAN at 500 eV (PAW, Γ point, dipole correction) then relaxed it for up to 12 steps, towards 0.12 eV/Å. Atoms tagged 0 stayed where the potentials put them, and those tagged 2 moved as one body. The undoped stacks' and crystalline oxides' values were calculated beforehand in the DFT code, with the same PAW files. A threshold shift is the vacuum step of a blank, which is the same stack with a layer of HfO₂, less this stack's.", "check_against_measurements": "This method missed its check: for six elements, differences between mean shifts were 0.32 V off, where 0.25 was allowed and predicting no change gives 0.44. That supports a large change's direction, and not its size. The other quantities are unchecked. Measured with Sr alone, in other stacks: the most negative of five caps of unknown dose (Kirsch et al., Applied Physics Letters, 2008), whose shifts were 0.25 to 0.6 V in size (Sivasubramani et al., VLSI Symposium 2007). No measured shift was compared for Te.", "limits": "There is no silicon channel, gate metal or fixed charge, and the layer was put at the interface by hand. The potentials have no explicit long-range electrostatics. PET-MAD's energies favour large dipoles more than r²SCAN's do, so it probably exaggerates differences between layers. The slab's free faces can set its gap. The melt's height is fixed by an assumed volume for each oxide, which the added thickness mostly repeats.", "note": "This is one small glass. Its step scatters from glass to glass by 0.6 to 1.2 V, depending on the layer, so only the mean of many is a prediction. A state's shares are as the DFT code divides it among the atoms, and another division would give other shares.", "zero_of_the_shifts": "The blank only adds HfO₂ to HfO₂, which should shift nothing, yet its vacuum step lies 0.26 ± 0.05 V from that of the stack with no layer, for an unknown cause. So the zero of these shifts is unsure by about that much, and those from the blank were mostly more negative than the measured ones.", "threshold_shift_of_all_cells_V": {"mean": -1.175, "standard_error": 0.09, "cells": 128, "mean_from_the_stack_with_no_layer": -0.911}, "r2SCAN": {"vacuum_step_hafnia_less_silica_eV": -0.358, "slab_gap_eV": 3.989, "highest_filled_state_shares": {"O": 0.95, "Si": 0.0, "Hf": 0.05, "Sr": 0.0, "Te": 0.0}, "lowest_empty_state_shares": {"O": 0.48, "Si": 0.03, "Hf": 0.23, "Sr": 0.07, "Te": 0.2}, "threshold_shift_V": -1.235, "largest_force_left_eV_per_angstrom": 0.073, "dopants": {"Sr": {"effective_coordination_number": 5.3, "oxygen_bond_angstrom": 2.531, "share_of_its_oxygens_on_Si": 0.48, "share_of_its_oxygens_on_Hf": 0.76}, "Te": {"effective_coordination_number": 3.91, "oxygen_bond_angstrom": 1.952, "share_of_its_oxygens_on_Si": 0.0, "share_of_its_oxygens_on_Hf": 1.0}}, "Si_O_Si_bridges": 43, "oxygens_on_one_Si": 10, "O_O_bonds": 0}, "structure_from_the_learned_potentials": {"cell_angstrom": [10.5, 10.5, 29.0], "elements": "O O O Si O Si O Si O O O Si Si O Si O Si O O Si O O O Si Si O O O Si Si O Si O Si O Si O Si O Si O O Si O Si O O O O Si O O O O O O O O O O Si O Si O Si O O O O O Si O O O O O Hf O Hf Hf Hf Hf O O O O Hf O O Hf O O Hf O O Hf O O Hf O O O Hf O O O O Hf O Hf Hf O O O Hf O Hf O Hf O Hf O O Hf O O O O O O O O O O Hf Hf O Hf O Hf O O Hf O Sr Sr Sr O O O Sr Te O O Sr Sr O O O O O Te", "tags": "000101100101110000010110110111000110101010011011010010101100001101010001111121112211212122222212221121112121221222111212111222212112112122122112111111111111111111", "positions_angstrom": [[5.747, 2.725, 7.582], [1.735, 3.892, 5.613], [0.318, 4.396, 7.76], [6.615, 2.713, 8.953], [6.294, 5.914, 7.442], [6.388, 2.668, 11.812], [2.311, 4.644, 9.564], [0.259, 4.372, 6.132], [9.318, 0.576, 5.352], [9.707, 7.154, 11.756], [5.131, 6.697, 5.346], [9.849, 8.844, 11.484], [0.812, 5.09, 9.119], [1.34, 3.592, 14.722], [8.843, 1.992, 6.012], [10.344, 5.91, 5.729], [7.461, 5.685, 8.544], [9.013, 8.357, 5.992], [1.593, 8.544, 7.716], [5.622, 7.054, 10.688], [6.5, 4.325, 5.391], [5.338, 8.515, 9.989], [8.429, 9.635, 10.953], [5.953, 2.95, 5.993], [1.37, 8.175, 9.253], [4.319, 6.054, 10.704], [3.918, 0.04, 8.578], [10.31, 4.841, 10.399], [0.156, 5.795, 11.696], [4.12, 8.905, 8.967], [9.634, 3.344, 5.522], [9.035, 6.769, 6.194], [1.346, 0.962, 8.384], [2.953, 5.178, 10.988], [6.824, 4.065, 12.429], [6.416, 5.857, 5.813], [0.364, 8.969, 10.211], [2.049, 9.017, 6.233], [7.33, 1.226, 9.182], [10.226, 0.905, 8.415], [6.931, 6.416, 9.923], [4.352, 7.884, 7.685], [3.193, 3.701, 6.341], [0.817, 6.67, 9.038], [5.732, 8.212, 13.651], [0.735, 9.336, 5.376], [2.842, 8.412, 9.852], [3.146, 3.978, 11.997], [9.304, 1.963, 7.581], [8.255, 0.7, 10.438], [8.743, 6.346, 7.766], [9.842, 10.011, 7.688], [10.253, 9.547, 12.835], [4.4, 3.028, 5.428], [5.983, 7.254, 12.295], [3.531, 5.275, 6.822], [5.753, 2.85, 10.305], [5.244, 1.986, 12.716], [7.236, 1.981, 5.677], [2.794, 10.474, 6.341], [9.833, 9.723, 6.088], [7.792, 6.409, 5.238], [10.306, 3.915, 14.365], [9.44, 2.517, 14.243], [3.943, 6.858, 6.449], [9.781, 1.089, 9.968], [7.516, 4.09, 8.861], [5.955, 9.756, 13.301], [2.828, 7.73, 5.635], [3.059, 2.506, 7.464], [2.815, 0.906, 7.693], [7.689, 1.574, 11.703], [8.702, 0.495, 16.47], [6.865, 7.712, 14.747], [5.13, 10.023, 15.97], [6.751, 1.463, 15.257], [0.525, 5.697, 23.331], [1.588, 4.556, 17.728], [8.151, 2.966, 15.968], [6.594, 0.412, 17.098], [2.276, 8.362, 22.227], [7.524, 5.698, 23.331], [7.939, 4.493, 17.696], [10.412, 1.014, 18.835], [7.525, 6.95, 21.748], [5.671, 8.558, 20.099], [9.274, 8.361, 22.23], [5.699, 2.832, 20.12], [7.522, 4.226, 21.944], [5.771, 3.11, 22.234], [0.523, 9.476, 21.944], [9.273, 4.55, 23.759], [7.526, 0.446, 23.337], [7.522, 1.699, 21.756], [2.604, 0.314, 19.746], [0.524, 0.445, 23.338], [5.779, 9.798, 23.759], [2.274, 4.548, 23.761], [4.844, 0.8, 14.33], [8.072, 6.874, 18.998], [7.527, 9.479, 21.94], [3.809, 8.333, 17.576], [5.675, 4.452, 17.134], [6.933, 8.885, 17.487], [5.769, 1.742, 23.71], [9.334, 4.737, 15.358], [2.272, 6.99, 23.699], [0.738, 9.816, 19.65], [5.774, 6.993, 23.701], [4.023, 5.698, 23.33], [3.841, 2.004, 19.466], [4.021, 4.224, 21.941], [9.272, 9.797, 23.762], [9.276, 1.74, 23.71], [2.692, 3.521, 16.403], [6.866, 2.415, 17.64], [5.488, 7.877, 16.456], [2.271, 1.738, 23.712], [7.559, 8.733, 19.432], [5.771, 4.552, 23.756], [0.517, 3.186, 18.857], [7.565, 0.28, 19.087], [3.07, 0.072, 13.877], [2.272, 3.107, 22.236], [0.524, 6.949, 21.746], [4.024, 6.95, 21.746], [2.276, 9.796, 23.757], [4.056, 4.979, 16.021], [9.276, 6.991, 23.703], [9.47, 8.892, 20.102], [2.207, 8.335, 20.033], [0.524, 1.698, 21.754], [0.812, 9.452, 17.644], [2.22, 3.195, 20.074], [9.272, 3.11, 22.235], [3.949, 9.286, 19.301], [4.021, 1.699, 21.754], [5.777, 8.362, 22.227], [1.874, 1.95, 17.554], [4.026, 0.445, 23.337], [4.029, 9.478, 21.943], [4.186, 3.268, 17.932], [7.534, 2.169, 19.612], [0.524, 4.225, 21.944], [4.725, 4.391, 13.78], [2.092, 1.947, 12.855], [2.486, 9.041, 15.534], [10.258, 4.866, 12.978], [10.221, 5.175, 19.242], [1.744, 6.162, 11.64], [8.347, 0.18, 13.818], [0.143, 0.806, 16.902], [9.902, 2.717, 17.112], [3.806, 2.413, 15.028], [7.918, 5.804, 13.595], [2.141, 5.878, 19.776], [6.65, 4.24, 15.395], [4.897, 0.461, 18.556], [4.41, 7.773, 14.532], [5.785, 6.325, 17.595], [9.256, 2.972, 20.087], [9.179, 5.915, 17.864]]}, "structure_after_r2SCAN": {"cell_angstrom": [10.5, 10.5, 29.0], "elements": "O O O Si O Si O Si O O O Si Si O Si O Si O O Si O O O Si Si O O O Si Si O Si O Si O Si O Si O Si O O Si O Si O O O O Si O O O O O O O O O O Si O Si O Si O O O O O Si O O O O O Hf O Hf Hf Hf Hf O O O O Hf O O Hf O O Hf O O Hf O O Hf O O O Hf O O O O Hf O Hf Hf O O O Hf O Hf O Hf O Hf O O Hf O O O O O O O O O O Hf Hf O Hf O Hf O O Hf O Sr Sr Sr O O O Sr Te O O Sr Sr O O O O O Te", "tags": "000101100101110000010110110111000110101010011011010010101100001101010001111121112211212122222212221121112121221222111212111222212112112122122112111111111111111111", "positions_angstrom": [[5.747, 2.725, 7.582], [1.735, 3.892, 5.613], [0.318, 4.396, 7.76], [6.61, 2.722, 8.95], [6.294, 5.914, 7.442], [6.431, 2.743, 11.783], [2.358, 4.72, 9.534], [0.259, 4.372, 6.132], [9.318, 0.576, 5.352], [9.67, 7.176, 11.655], [5.131, 6.697, 5.346], [9.796, 8.862, 11.422], [0.838, 5.102, 9.1], [1.42, 3.846, 14.726], [8.843, 1.992, 6.012], [10.344, 5.91, 5.729], [7.461, 5.685, 8.544], [9.013, 8.357, 5.992], [1.593, 8.544, 7.716], [5.661, 7.116, 10.675], [6.5, 4.325, 5.391], [5.354, 8.56, 9.962], [8.389, 9.644, 10.874], [5.953, 2.95, 5.993], [1.361, 8.169, 9.247], [4.352, 6.134, 10.696], [3.918, 0.04, 8.578], [10.348, 4.838, 10.379], [0.172, 5.859, 11.626], [4.119, 8.912, 8.961], [9.634, 3.344, 5.522], [9.035, 6.769, 6.194], [1.346, 0.962, 8.384], [2.972, 5.274, 10.963], [6.903, 4.151, 12.344], [6.416, 5.857, 5.813], [0.334, 8.982, 10.169], [2.049, 9.017, 6.233], [7.311, 1.231, 9.158], [10.226, 0.905, 8.415], [6.948, 6.449, 9.905], [4.352, 7.884, 7.685], [3.193, 3.701, 6.341], [0.792, 6.699, 8.998], [5.818, 8.36, 13.607], [0.735, 9.336, 5.376], [2.838, 8.43, 9.848], [3.157, 4.11, 12.008], [9.304, 1.963, 7.581], [8.235, 0.72, 10.413], [8.743, 6.346, 7.766], [9.842, 10.011, 7.688], [10.177, 9.534, 12.793], [4.4, 3.028, 5.428], [6.038, 7.36, 12.267], [3.531, 5.275, 6.822], [5.749, 2.876, 10.292], [5.282, 2.114, 12.708], [7.236, 1.981, 5.677], [2.794, 10.474, 6.341], [9.833, 9.723, 6.088], [7.792, 6.409, 5.238], [10.384, 4.085, 14.34], [9.557, 2.67, 14.216], [3.943, 6.858, 6.449], [9.764, 1.097, 9.954], [7.516, 4.09, 8.861], [6.004, 9.906, 13.238], [2.828, 7.73, 5.635], [3.059, 2.506, 7.464], [2.815, 0.906, 7.693], [7.707, 1.621, 11.674], [8.803, 0.792, 16.424], [6.988, 7.907, 14.678], [5.215, 10.203, 15.958], [6.804, 1.635, 15.214], [0.647, 6.001, 23.247], [1.7, 4.827, 17.648], [8.249, 3.14, 15.934], [6.666, 0.635, 17.073], [2.398, 8.665, 22.143], [7.646, 6.002, 23.247], [8.042, 4.731, 17.631], [10.498, 1.275, 18.766], [7.647, 7.254, 21.664], [5.788, 8.834, 20.02], [9.396, 8.665, 22.146], [5.823, 3.108, 20.038], [7.644, 4.53, 21.86], [5.893, 3.414, 22.149], [0.645, 9.78, 21.86], [9.395, 4.854, 23.675], [7.648, 0.749, 23.253], [7.644, 2.003, 21.672], [2.718, 0.588, 19.692], [0.646, 0.748, 23.254], [5.901, 10.102, 23.675], [2.396, 4.852, 23.677], [4.894, 0.927, 14.322], [8.218, 7.123, 18.919], [7.649, 9.783, 21.856], [3.931, 8.535, 17.557], [5.795, 4.67, 17.076], [7.078, 9.116, 17.412], [5.891, 2.046, 23.626], [9.398, 4.926, 15.293], [2.394, 7.294, 23.615], [0.849, 10.111, 19.604], [5.896, 7.297, 23.617], [4.145, 6.001, 23.245], [3.954, 2.267, 19.426], [4.143, 4.528, 21.857], [9.394, 10.1, 23.678], [9.398, 2.044, 23.626], [2.804, 3.76, 16.365], [6.956, 2.651, 17.581], [5.609, 8.098, 16.421], [2.394, 2.042, 23.628], [7.68, 8.978, 19.369], [5.894, 4.856, 23.671], [0.619, 3.445, 18.794], [7.65, 0.524, 19.038], [3.121, 0.177, 13.925], [2.394, 3.411, 22.152], [0.646, 7.253, 21.662], [4.146, 7.254, 21.662], [2.399, 10.099, 23.673], [4.181, 5.178, 15.934], [9.398, 7.295, 23.619], [9.588, 9.168, 20.022], [2.304, 8.619, 19.953], [0.646, 2.001, 21.67], [0.904, 9.729, 17.575], [2.341, 3.478, 19.993], [9.394, 3.414, 22.151], [4.059, 9.544, 19.253], [4.143, 2.002, 21.67], [5.899, 8.665, 22.143], [1.968, 2.198, 17.502], [4.148, 0.749, 23.253], [4.151, 9.781, 21.859], [4.293, 3.506, 17.868], [7.651, 2.42, 19.548], [0.646, 4.528, 21.86], [4.822, 4.513, 13.721], [2.169, 2.123, 13.006], [2.524, 9.105, 15.527], [10.317, 4.988, 12.939], [10.322, 5.431, 19.141], [1.748, 6.276, 11.555], [8.409, 0.301, 13.842], [0.263, 1.068, 16.838], [10.019, 2.979, 17.051], [3.837, 2.571, 14.962], [7.969, 5.926, 13.537], [2.216, 6.168, 19.697], [6.745, 4.413, 15.329], [4.996, 0.713, 18.496], [4.521, 7.928, 14.515], [5.908, 6.542, 17.536], [9.365, 3.25, 20.009], [9.272, 6.152, 17.773]]}, "run_times": ["melt and quench of 2 cells with the learned potential PET-MAD, 64 runs (162 atoms): 2,706 to 5,179 s each on 4 vCPUs (AMD EPYC, Intel Xeon).", "r²SCAN relaxation, 128 runs (162 atoms): 121 to 1,333 s each on 16 vCPUs (AMD EPYC, Intel Xeon).", "HSE06 single point, 4 runs (162 atoms): 609 to 1,243 s each on 16 vCPUs (AMD EPYC, Intel Xeon)."]}